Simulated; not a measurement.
{"formula": "Sr2AgAu6Ge", "space_group": "C2/m", "property": "orbital make-up of the electronic states", "method": {"name": "r²SCAN, with Löwdin's projections of the states", "program": "our DFT code", "known_error": "In our tests on 61 crystals, our DFT code and VASP agreed within 0.05 eV on a centre and 1 point on a share nine times in ten, but another choice of orbitals often changes a share by 10 to 60% of itself, and typically moves a centre by 0.1 eV, or by 0.3 for an early metal's d and 0.7 for a metal's p."}, "notes": ["Our DFT code projects the states on free atoms' orbitals, made orthogonal by Löwdin's method, and our own script averages over energy, so counts and shares are approximate.", "A shell's centre is the mean energy of the middle 80% of its filled states, over all its element's atoms, and its marks are the means around their 10% and 90% points. Its count includes its share of the bonds, so a formally empty shell has one too.", "Energies are from the Fermi level, and states are counted down to −12 eV, or −17 for Ge 4s and Ge 4p. A shell may have gaps between its marks, so its centre is a mean and needn't be a level. Weight in a distant band can pull a mark far out, and the centre too.", "Densities of states are of both spins, and are converged to about 5%, except beside narrow peaks and in dips. Those at the Fermi level are averaged over about 0.1 eV, so beside a steep edge they take in its tail.", "The empty d shell of Sr is projected on for the shares, and not for the counts.", "The d shell of Sr is wide enough to take in part of the neighbours' states, so its weight at the Fermi level can be too high.", "These states are calculated without spin–orbit coupling, which would split Au 5d."], "caution": "Some of these results are doubtful; see the notes after them.", "values": {"filled_shells": {"Ag 4d": {"electrons_per_atom": 9.8, "centre_eV": -4.84, "lower_mark_eV": -6.3, "upper_mark_eV": -3.4}, "Au 5d": {"electrons_per_atom": 9.8, "centre_eV": -4.59, "lower_mark_eV": -6.1, "upper_mark_eV": -3.2}, "Ge 4s": {"electrons_per_atom": 1.7, "centre_eV": -8.77, "lower_mark_eV": -10.5, "upper_mark_eV": -1.7}, "Ge 4p": {"electrons_per_atom": 3.3, "centre_eV": -3.55, "lower_mark_eV": -7.1, "upper_mark_eV": -0.5}}, "states_at_the_fermi_level_per_eV_per_atom": 0.32, "mean_states_per_eV_per_atom_in_ranges_from_the_fermi_level": {"−1.5 to 0 eV": 0.31, "−0.3 to 0 eV": 0.34, "0 to 0.3 eV": 0.31, "0 to 1.5 eV": 0.4}, "shares_at_the_fermi_level_percent": {"Sr 4d": 24, "Ge 4p": 16, "Au 5d": 14, "Ge 4s": 2, "Ag 4d": 1, "the rest": 43}, "states_at_the_fermi_level_per_eV_per_atom_of_its_element": {"Sr 4d": 0.38, "Ag 4d": 0.047, "Au 5d": 0.073, "Ge 4s": 0.075, "Ge 4p": 0.5}}, "structure": {"cell": {"a": 12.615, "b": 5.543, "c": 9.059, "beta": 131.66}, "sites": [["Sr", "4i", 0.2624, 0, 0.8029], ["Ag", "2a", 0, 0, 0], ["Au", "4i", 0.2481, 0, 0.3958], ["Au", "8j", 0.0023, 0.2487, 0.742], ["Ge", "2d", 0, 0.5, 0.5]], "relaxed_in": "r²SCAN", "starting_structure": "a calculated one from the Alexandria database"}, "ground_state": {"method": "r²SCAN", "program": "our DFT code", "energy_above_hull_meV_per_atom": 104, "magnetic_order": "none"}, "notes_on_the_results": {"notes": ["Within 1.5 eV of the Fermi level the density of states, per eV and atom and averaged over about 0.1 eV, is highest (0.57) at the upper end of that range. Within 1.5 eV of the Fermi level it is lowest (0.21) at −1.35 eV.", "The rest of the states lies in shells that aren't named, such as most elements' outer s, or in no orbital, as between the atoms. At the Fermi level it is so large that the named shells are a poor description. Most metals' empty p shells aren't projected on, so their neighbours' counts and shares take in part of that weight."]}, "run_times": {"this_property": ["Our DFT code, r²SCAN single point with density of states, 2 runs (10 atoms, 8×8×8 k-mesh, 14×14×14 k-mesh for the density of states): 2.1 to 2.7 min each on 16 vCPUs (Intel Xeon).", "Of these, the runs added for the analysis of the shells (methods run: r²SCAN) used 43 vCPU-minutes.", "Of these, the runs added for the analysis of the Fermi level (methods run: r²SCAN) used 34 vCPU-minutes.", "A calculation may also rest on runs that weren't added for it."]}}